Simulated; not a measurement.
{"property": "capture of carriers at a defect's level", "host": "monoclinic HfO₂", "formula": "HfO2", "space_group": "P2_1/c", "defect": "W on a site of Hf next to a vacancy of Hf", "symbol": "W_Hf–v_Hf", "level": "(-1/-2)", "series": ["Capture at the levels of W_Hf–v_Hf in monoclinic HfO₂", "Capture at the (-1/-2) level of W_Hf in monoclinic HfO₂, alone and with a neighbouring defect", "Capture at the (-1/-2) level of v_Hf in monoclinic HfO₂, alone and with a neighbouring defect"], "method": "Every value is calculated by DFT, and not measured, in our plane-wave PAW DFT code. Each is under its method's name: the screened hybrid HSE06; DD-r²SCAN, which is r²SCAN with a share of 1/ε∞ = 0.22 of unscreened exact exchange; the middle-range hybrid HISS; or plain r²SCAN, whose gap is too narrow. The cell has 144 sites, on r²SCAN's lattice, with one mean-value k-point and smooth cutoffs centred on 510 eV (HSE06 and HISS) and 540 eV (DD-r²SCAN and r²SCAN). Each charge's start came from a search of many sites, shapes and spins in r²SCAN and HSE06, on an earlier build. HSE06 relaxed those starts. To find two states that a downhill path joins, one charge's structure is then given the other charge and relaxed. Each method relaxed both states at those spins, and followed each along the line through the minima, with closed shells kept unpolarised. Lower electronic states were searched for at both minima's structures, and not at the other points. The points take a looser SCF tolerance than the default, which moved a test's energy by under 0.2 meV. Where the carrier leaves its orbital on the defect, the difference of the two curves is extended as a straight line. Levels have Kumagai and Oba's correction (Phys. Rev. B 89, 195205), and count from that method's own band edges. The ions beyond the cell are added, as a second vibration that a point charge displaces, to the relaxation energies, Huang–Rhys factors, light, barriers and cross-sections. Cross-sections follow Alkauskas, Yan and Van de Walle (Phys. Rev. B 90, 075202), on each method's anharmonic curves. All take HSE06's electron–phonon coupling with the bands within 26 meV of the edge, uncorrected for the cell's charge, and a point charge's Sommerfeld factor at HSE06's harmonic mean mass. That analysis is by our own code. There is no spin–orbit coupling, dispersion term, vibrational entropy or narrowing of the gap by vibrations.", "lab_check": {"result": "This kind missed most of the marks that were set before it was compared with measurements. Only its levels passed. The figures are HSE06's, mostly for Si, Ge and GaN, and no gate oxide or silicon nitride was checked.", "levels": "Passed in HSE06 and DD-r²SCAN, and missed in the other two. 55 of 57 were found, and missed by 0.13 eV on average (10% of the gap), and by up to 0.67. DD-r²SCAN's missed by 0.13, HISS's by 0.18 and r²SCAN's by 0.28. Differences within a host missed by 0.14 eV, which is 90% of their mean size, though those over 0.2 eV had the right sign in 93% of pairs. The only three in oxides (Ga₂O₃ and ZnO) were all about 0.4 eV too shallow (34 to 71% of their depth). HSE06's gaps of GaN and AlN are 8% too narrow, and the other hybrids' 5 to 16% too wide. Oxides' gaps may be further off.", "relaxation_energies": "Missed. 20 were too large by 0.17 eV on average (53% of the measured mean), as an offset and not a factor, and the other hybrids' were larger still. In GaN about 0.07 eV of that comes from how the measured ones are defined. Changes within a host were good to 28%, and those over 0.1 eV had the right sign in 96% of pairs. Ten phonon energies were 37% too low, largely as they leave out the ions beyond the cell.", "light": "Missed. All 16 energies were too low, by 0.45 eV on average (17%; DD-r²SCAN's missed by 12% and HISS's by 11%) and by up to 1.3 in ZnO, though changes over 0.2 eV within a host all had the right sign. Ten widths in GaN were within 11% on average, but their order was unreliable.", "cross_sections": "Missed badly. 30 of 44 got a value. The 16 that release under three times their relaxation energy were off by a median factor of 10, and by up to 10⁵. The other 14 were off by a median factor of about 6,000, and by up to 10¹⁰ or more, nearly all too low, as were all 7 at attractive centres.", "barriers": "Missed. The cross-sections' own had a value for only 11, which missed by 0.02 eV on average, or as much as their size. Of the 16 classical barriers on the curves, 8 were under 0.1 eV, and the rest were 0.12 to 2.3 eV. So a high barrier or a small cross-section here doesn't show that the real capture is slow."}, "known_error": "A random sample, of 69 levels of 25 defects, was repeated in HSE06 in a cell about twice as large, at one k-point. In gaps over 2 eV the levels moved by 0.3% of the gap on average, the relaxation energies by 1.5% of their mean and the barriers by 5% of theirs. In narrower gaps those were 1.3%, 7% and 27%, the last mostly in a few cases. Cross-sections typically moved under twofold, but at worst by over 10⁵ (in Ge). By the later, fuller set of those repeats, about one in nine distances between the minima, and one in seven Huang–Rhys factors, moved by 10% or more. Searching 26 crossings in all coordinates changed their barriers by about 20% of their mean, and lowered 5 by over 0.1 eV. In a small cell, VASP's HSE06 repeated 172 sums of the two relaxation energies to 0.3% of their mean in the wider gaps, and to 0.5% in the narrower. In one more it ended in another electronic state, and was 55% higher. A barrier that rests on an extended curve is rough. Searching 61 defects again, with three times the random moves, found a lower state at 7 of their 183 stable charges (4%).", "definitions": "Q is the mass-weighted distance along the straight line from the higher charge's minimum (x = 0) to the lower's (x = 1). A charge's relaxation energy is its energy at the other's structure above its own minimum. Its phonon energy is from the cell's curvature along Q about that minimum, and its Huang–Rhys factor counts the phonons in its relaxation. A barrier on the curves is the least classical energy at which the two states meet, with the carrier at its band's edge. Tunnelling or a crossing off the line can make a real activation energy far lower, and a repulsive centre's field adds to it. Marcus's is (released − λ)²/4λ, for the mean relaxation energy λ, where the two are within twofold. A capture is inverted if it releases more than the final charge's relaxation energy. Light's energies are vertical ones, between the level and that band's edge. They're given where they lie in the gap and both charges keep the carrier on the defect, and don't show that it glows. A width is at half height, for a Gaussian. It takes one vibration along the line for all those in the cell, and so is narrower than they would give wherever soft and stiff ones both take part. A cross-section is for direct capture by many phonons alone, into one final structure, and is the coefficient over √(3kT/m), with the density-of-states mass. It leaves out capture through excited or hydrogen-like states, other vibrations, Auger capture and light, so a real one can be far larger. The carrier is taken to be in its band, though many oxides trap holes by themselves. A host's atom between the sites, with an empty site beside it, has sometimes just swung aside by about 1 Å, with its bonds whole. A small v is a vacancy.", "notes_with_values_in_HSE06_unless_they_name_another_method": ["In this host HSE06 traps a hole with no defect, about 0.11 eV from its band's edge. So a defect binds one only by as much as its level is deeper than that.", "Some of these results are doubtful; see the notes after them."], "band_gap_eV": {"HSE06": 5.72, "DD-r²SCAN": 6.58, "HISS": 6.58, "r²SCAN": 4.59}, "level_above_valence_band_eV": {"HSE06": 1.49, "DD-r²SCAN": 2.02, "HISS": 2.12, "r²SCAN": 0.74}, "distance_between_the_minima_u½Å": {"HSE06": 3.34, "DD-r²SCAN": 3.36, "HISS": 3.35, "r²SCAN": 3.18}, "longest_move_of_an_atom_Å": {"HSE06": 0.23, "DD-r²SCAN": 0.22, "HISS": 0.21, "r²SCAN": 0.23}, "part_of_each_relaxation_energy_from_ions_beyond_the_cell_eV": 0.28, "states": [{"charge": -1, "net_spin_μB": 1, "structure_in_HSE06": "One W lies on a 7-fold site of Hf, with 7 O at 1.75 to 2.30 Å. A 7-fold site of Hf is empty, 3.14 Å from the W.", "relaxation_is_a_rough_one_from_an_extended_curve_in": "HSE06 and r²SCAN", "relaxation_energy_eV": {"HSE06": 1.44, "DD-r²SCAN": 1.53, "HISS": 1.66, "r²SCAN": 1.14}, "phonon_energy_meV": {"HSE06": 29, "DD-r²SCAN": 30, "HISS": 31, "r²SCAN": 28}, "Huang_Rhys_factor": {"HSE06": 43.0, "DD-r²SCAN": 45.0, "HISS": 48.0, "r²SCAN": 35.0}}, {"charge": -2, "net_spin_μB": 0, "structure_in_HSE06": "One W lies on a 7-fold site of Hf, with 7 O at 1.75 to 2.28 Å. A 7-fold site of Hf is empty, 3.13 Å from the W.", "relaxation_energy_eV": {"HSE06": 1.59, "DD-r²SCAN": 1.64, "HISS": 1.7, "r²SCAN": 1.42}, "phonon_energy_meV": {"HSE06": 34, "DD-r²SCAN": 34, "HISS": 35, "r²SCAN": 33}, "Huang_Rhys_factor": {"HSE06": 42.0, "DD-r²SCAN": 43.0, "HISS": 43.0, "r²SCAN": 38.0}}], "electron_capture": {"reaction": "W_Hf–v_Hf(-1) + e⁻ → W_Hf–v_Hf(-2)", "centre": "repulsive", "energy_released_eV": {"HSE06": 4.23, "DD-r²SCAN": 4.56, "HISS": 4.45, "r²SCAN": 3.84}, "Marcus's_barrier_eV": {"HSE06": 1.23, "DD-r²SCAN": 1.39, "HISS": 1.14, "r²SCAN": 1.28}, "emitted_light_eV": {"HSE06": 2.65, "DD-r²SCAN": 2.92, "HISS": 2.75, "r²SCAN": 2.43}, "its_width_at_0_K_eV": {"HSE06": 0.58, "DD-r²SCAN": 0.59, "HISS": 0.6, "r²SCAN": 0.56}, "absorbed_light_that_frees_the_carrier_eV": {"DD-r²SCAN": 6.09, "HISS": 6.12}, "direct_multiphonon_cross_section_at_300_K_cm²": {"HSE06": "under 1e-24", "DD-r²SCAN": "under 1e-24", "HISS": "under 1e-24", "r²SCAN": "under 1e-24"}, "in_HSE06": {"coupling_eV_per_u½Å": 0.014, "coupling_taken_at": "W_Hf–v_Hf(-1)", "Sommerfeld_factor_at_300_K": 0.009}}, "hole_capture": {"reaction": "W_Hf–v_Hf(-2) + h⁺ → W_Hf–v_Hf(-1)", "centre": "attractive", "energy_released_eV": {"HSE06": 1.49, "DD-r²SCAN": 2.02, "HISS": 2.12, "r²SCAN": 0.74}, "barrier_rests_on_an_extended_curve_in": "HSE06, DD-r²SCAN, HISS and r²SCAN", "barrier_on_the_curves_eV": {"HSE06": 0.0, "DD-r²SCAN": 0.05, "HISS": 0.04, "r²SCAN": 0.04}, "Marcus's_barrier_eV": {"HSE06": 0.0, "DD-r²SCAN": 0.03, "HISS": 0.03, "r²SCAN": 0.06}, "emitted_light_eV": {"DD-r²SCAN": 0.49, "HISS": 0.46}, "absorbed_light_that_frees_the_carrier_eV": {"HSE06": 3.07, "DD-r²SCAN": 3.66, "HISS": 3.82, "r²SCAN": 2.16}, "doubts_on_the_cross_section": "A value over 1.4e-14 cm² passes what s-wave scattering allows at 300 K, so it only shows that the capture is very fast.", "direct_multiphonon_cross_section_at_300_K_cm²": {"HSE06": 6.7e-13, "DD-r²SCAN": 1.8e-13, "HISS": 2.5e-13, "r²SCAN": 1.5e-13}, "its_range_among_the_hybrids_in_decades": 0.6, "in_HSE06": {"coupling_eV_per_u½Å": 0.024, "coupling_taken_at": "W_Hf–v_Hf(-1)", "Sommerfeld_factor_at_300_K": 30.0, "coefficient_at_300_K_cm³_per_s": 4.5e-06, "cross_section_cm²": {"150 K": 1.5e-12, "450 K": 3.9e-13}, "its_activation_energy_near_300_K_eV": -0.03}}, "agreement_between_methods": {"the_level_lies": {"in the gap's lower half": "HSE06, DD-r²SCAN, HISS and r²SCAN"}, "the_lower_barrier_on_the_curves_is": {"the hole's": "HSE06, DD-r²SCAN, HISS and r²SCAN"}, "the_electron's_capture_is": {"inverted": "HSE06, DD-r²SCAN, HISS and r²SCAN"}, "the_hole's_capture_is": {"inverted": "HSE06, DD-r²SCAN and HISS", "not inverted": "r²SCAN"}, "range_of_λ_among_the_hybrids_as_percent_of_its_mean": 11}, "atoms_in_HSE06": {"orbital_that_takes_the_carrier": "By Löwdin's projections at x = 0.5 and one k-point, which can make like atoms differ, it has 72% on O4 (mostly p) and 7% on O14 (mostly p), and 3% on the half of the atoms that is furthest from the defect.", "bonds_and_near_distances_that_change_most_Å_from_-1_to_-2": ["Hf1–O4 2.222 → 1.995", "Hf2–O4 2.110 → 1.919", "O4–O10 3.238 → 3.395", "Hf2–O18 2.120 → 2.251", "Hf2–O16 2.183 → 2.313", "Hf1–O17 2.120 → 2.243", "O1–O4 2.917 → 3.021", "Hf1–O15 2.241 → 2.342", "O4–O9 3.922 → 3.835"], "shortest_distances_between_a_vacancy's_neighbours_Å": ["O–O 2.55 → 2.56 (2.57 in the perfect crystal)", "O–O 2.67 → 2.71 (2.53 in the perfect crystal)", "O–O 2.80 → 2.81 (2.57 in the perfect crystal)", "O–O 2.85 → 2.85 (2.53 in the perfect crystal)", "O–O 2.86 → 2.86 (2.65 in the perfect crystal)", "O–O 2.94 → 2.94 (2.73 in the perfect crystal)"], "columns": "atom | place at x = 0, in Å from the defect's middle | move to x = 1, in Å | moments at x = 0 and 1, in μB | Bader charges likewise", "nearest_atoms": ["W1 | -1.15 0.23 -1.04 | 0.00 -0.01 0.01 | 0.00 0.00 | 3.16 3.16", "O1 | 0.21 -0.86 -1.10 | -0.01 -0.01 0.01 | 0.00 0.00 | -1.06 -1.06", "O2 | -0.74 0.73 0.64 | 0.01 0.06 -0.02 | 0.01 0.00 | -1.10 -1.08", "O3 | -0.17 1.66 -1.76 | 0.01 -0.01 -0.02 | 0.00 0.00 | -1.24 -1.25", "O4 | 0.10 -1.99 1.58 | -0.11 0.11 0.17 | 0.84 0.00 | -0.77 -1.27", "O6 | -2.90 1.28 -0.21 | -0.01 0.01 0.01 | 0.00 0.00 | -1.38 -1.39", "O9 | 1.89 1.35 2.60 | 0.00 0.00 0.01 | 0.00 0.00 | -1.34 -1.34", "O10 | 2.81 -1.46 -0.11 | 0.00 -0.01 0.00 | 0.00 0.00 | -1.36 -1.36", "O11 | 2.36 1.44 -0.22 | 0.00 0.00 0.01 | 0.00 0.00 | -1.34 -1.34", "O12 | 2.39 -1.40 2.84 | 0.05 0.00 -0.01 | 0.00 0.00 | -1.35 -1.36", "Hf1 | 0.77 -2.39 3.67 | -0.06 0.05 -0.11 | 0.01 0.00 | 2.76 2.75", "O13 | -0.45 -0.89 4.33 | -0.02 0.01 0.06 | 0.01 0.00 | -1.36 -1.36", "Hf2 | -1.82 -2.85 1.47 | 0.15 0.06 0.03 | 0.01 0.00 | 2.75 2.72", "O15 | 1.83 -1.35 5.35 | 0.01 0.02 0.00 | 0.00 0.00 | -1.40 -1.41", "O16 | -2.89 -3.86 -0.14 | 0.01 0.01 -0.02 | 0.00 0.00 | -1.41 -1.42", "O17 | 1.38 -3.86 5.06 | -0.01 0.00 -0.01 | 0.00 0.00 | -1.41 -1.42", "O18 | -3.34 -3.96 2.46 | 0.00 0.00 0.01 | 0.00 0.00 | -1.41 -1.42"]}, "curves_in_HSE06": {"columns": "x | Q in u½Å | the cell's energy in eV above its own minimum, of W_Hf–v_Hf(-1) | of W_Hf–v_Hf(-2). Brackets mark a point that the curve leaves out, as one charge's electrons are changing their state there or before it, and a dash one that wasn't obtained.", "points": ["-1.55 | -5.18 | 2.596 | 6.795", "-1.13 | -3.76 | 1.394 | 5.020", "-0.73 | -2.43 | 0.593 | 3.509", "-0.35 | -1.15 | 0.136 | 2.243", "0.00 | 0.00 | 0.000 | 1.301", "0.25 | 0.83 | 0.072 | 0.759", "0.50 | 1.67 | 0.291 | 0.350", "0.75 | 2.50 | 0.649 | 0.091", "1.00 | 3.34 | (1.075) | 0.000", "1.31 | 4.38 | (1.299) | 0.155", "1.61 | 5.37 | – | 0.616", "1.91 | 6.36 | – | 1.415", "2.21 | 7.37 | – | 2.614"]}, "host_crystal": {"primitive_cell_Å": ["5.1136 0.0000 -0.0068", "0.0000 5.1816 0.0000", "-0.8647 0.0000 5.2237"], "supercell_matrix": [[-1, 2, -1], [1, 2, 1], [2, -1, -1]], "nearest_image_Å": 12.4, "means_over_directions_in_r²SCAN": {"optical_permittivity": 4.55, "static_permittivity": 17.6, "mean_longitudinal_optical_phonon_meV": 83}, "masses_of_one_band_and_valley_in_HSE06": {"electron": {"density_of_states": 1.6, "harmonic_mean": 1.3}, "hole": {"density_of_states": 3.1, "harmonic_mean": 2.7}}}, "notes_on_the_results": {"notes_with_values_in_HSE06_unless_they_name_another_method": ["W_Hf–v_Hf(-1) is never the lowest charge (a negative U), by at least 0.08 eV: +1 and -2 are equal at 1.57 eV from the valence band's edge."]}, "run_times": ["HSE06 relaxation and search for lower electronic states in our DFT code, 3 runs (143 atoms): 29 to 41 s each on one H100.", "HSE06 in our DFT code: both charges' relaxations, the points of both curves, and the searches for lower electronic states (143 atoms): 254 s on one H100.", "HSE06 relaxation of the perfect supercell, and band edges in the primitive cell, in our DFT code (144 atoms): 19 s on one H200.", "HSE06 electron–phonon couplings with the band edges in our DFT code (143 atoms): 181 s on one H100.", "DD-r²SCAN in our DFT code: both charges' relaxations, the points of both curves, and the searches for lower electronic states (143 atoms): 448 s on one H100.", "DD-r²SCAN relaxation of the perfect supercell, and band edges in the primitive cell, in our DFT code (144 atoms): 17 s on one H200.", "HISS in our DFT code: both charges' relaxations, the points of both curves, and the searches for lower electronic states (143 atoms): 333 s on one H100.", "HISS relaxation of the perfect supercell, and band edges in the primitive cell, in our DFT code (144 atoms): 49 s on one H200.", "r²SCAN in our DFT code: both charges' relaxations, the points of both curves, and the searches for lower electronic states (143 atoms): 1,324 s on 32 vCPUs (AMD EPYC 9755).", "r²SCAN relaxation of the perfect supercell, and band edges in the primitive cell, in our DFT code (144 atoms): 20 s on 32 vCPUs (AMD EPYC)."]}